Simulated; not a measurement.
{"formula": "AgCu2TaSe4", "space_group": "P-42m", "property": "point defect", "of": {"defect": "Ta vacancy"}, "method": {"name": "r²SCAN+rVV10 supercell at one k-point, searched from several starting structures in PBEsol, corrected for its size, and set against HSE06's band edges", "program": "VASP 6.6.1, with our DFT code for the band edges and the permittivity, and pydefect 0.10.1 for the correction"}, "notes": ["Charges from +1 to −5 were calculated, in a supercell of 48 atoms whose images lie 10.0 Å apart. There, at one mean-value k-point, away from Γ, VASP relaxed 42 defect structures with PBEsol, and then, with r²SCAN+rVV10, the best at each charge that the defect held. A relaxation stops, often at its first step in the second functional, once it is predicted to gain under 4 meV more in the first or 8 meV in the second, and that gain is counted. One that runs out of steps may have up to 50 meV left. The size correction (after Kumagai and Oba) uses a static permittivity of 6.1 to 6.7 by axis.", "The remaining notes are on the crystal's structure and ground state.", "r²SCAN+rVV10 puts Cu's and Ag's filled d levels too high, so such a compound's gap is typically 0.6 to 1.1 eV too narrow, and can close."], "caution": "Some of these results are doubtful; see the notes after them.", "structure": {"cell": {"a": 5.651, "c": 6.056}, "sites": [["Ag", "1a", 0, 0, 0], ["Cu", "2f", 0.5, 0, 0.5], ["Ta", "1c", 0, 0, 0.5], ["Se", "4n", 0.2555, 0.2555, 0.2748]], "relaxed_in": "r²SCAN+rVV10", "starting_structure": "a calculated one, made by putting other elements into a structure from the Materials Project or the Crystallography Open Database and relaxing it with the learned potential PET-OMat"}, "values": {"host_band_gap_eV": 2.31, "stable_charges": null, "transition_levels": [{"charges": "+1/0", "above_valence_band_eV": null, "below_conduction_band_eV": null}, {"charges": "0/-1", "above_valence_band_eV": null, "below_conduction_band_eV": null}, {"charges": "-1/-2", "above_valence_band_eV": null, "below_conduction_band_eV": null}, {"charges": "-2/-3", "above_valence_band_eV": 2.09, "below_conduction_band_eV": 0.22}], "formation_energy_with_fermi_level_at_valence_band_top_eV": {"+1": null, "0": null, "-1": null, "-2": 5.21, "-3": 7.3, "-4": 9.85, "-5": 12.8}, "formation_energy_with_fermi_level_in_mid_gap_eV": null, "growth_for_these_energies": {"favours_the_defect": "most", "chemical_potentials_from_elements_at_0_K_eV": {"Ta": -2.92}, "in_equilibrium_with": ["solid Ag₂Se from the Materials Project", "solid CuTaSe₃ (structure by analogy)", "solid Cu₃TaSe₄ from the Materials Project", "solid AgSe₂ (structure by analogy)"]}, "opposite_growth": {"chemical_potentials_from_elements_at_0_K_eV": {"Ta": -2.11}, "in_equilibrium_with": ["elemental Ag", "solid Ag₂Se from the Materials Project", "solid CuTaSe₃ (structure by analogy)", "solid Cu₃TaSe₄ from the Materials Project"], "adds_to_formation_energy_eV": 0.81}, "unpaired_electrons": {"+1": 0, "0": 1, "-1": null, "-2": null, "-3": 0}}, "ground_state": {"method": "r²SCAN+rVV10", "program": "our DFT code", "energy_above_hull_meV_per_atom": 0, "magnetic_order": "none"}, "notes_on_the_results": {"notes": ["Aligned by the mean electrostatic potential, HSE06's valence-band top lies 0.43 eV below r²SCAN+rVV10's, and its conduction-band bottom 0.21 eV above r²SCAN+rVV10's, whose gap is 1.68 eV with the supercell's settings. These values leave out spin–orbit coupling, which narrows the ground state's gap by 0.03 eV. Unless it is said below, a deep level stays put while those edges move, so its depth changes by that edge's shift.", "At a charge of −3, its 4 nearest Se (at first 2.46 Å away) move by up to 0.7 Å outwards and 0.9 Å inwards, and its 4 nearest Cu (at first 2.83 Å away) move about 0.15 Å inwards, and two Se have formed a bond of 2.52 Å. At a charge of −2, with one unpaired electron and 68% of the atoms' spin on two Se and three Cu, its 4 nearest Se (at first 2.46 Å away) move by up to 0.6 Å outwards and 0.9 Å inwards, and its 4 nearest Cu (at first 2.83 Å away) move about 0.1 Å inwards, and two Se have formed a bond of 2.53 Å. At a charge of −1, with two unpaired electrons and 72% of the atoms' spin on three Se and two Cu, its 4 nearest Se (at first 2.46 Å away) move about 0.05 Å inwards, and its 4 nearest Cu (at first 2.83 Å away) move about 0.15 Å inwards. At a charge of 0, with one unpaired electron and 60% of the atoms' spin on two Se and two Cu, one Se atom nearby moves 1.0 Å towards the site, and then has 2 Cu at 2.39 Å, 1 Se at 2.45 Å and 1 Ag at 2.63 Å, while one other Se atom moves 1.0 Å towards the site. At a charge of +1, its 4 nearest Se (at first 2.46 Å away) move about 0.1 Å inwards, and its 4 nearest Cu (at first 2.83 Å away) move about 0.15 Å inwards.", "At a charge of −3 or above, the vacancy's holes can bond the anions around it in many ways. So further starting structures brought those anions together, or moved one towards the empty site. The most promising new structures, if any, were also relaxed in r²SCAN+rVV10, and count where it finds them clearly lower. A still lower one isn't ruled out. That near the conduction-band bottom, and at so high a charge, (−2/−3) may not lie in the gap at all, given the error of the correction for the cell's size.", "This method gives each carrier all of its band edge's move from r²SCAN to HSE06, or none of it, though a carrier may really take a part. Carriers that several atoms near the defect share are given none, which may leave the calculated state too low at a charge of +1, 0, −1, −2 and −4. So the energy at a charge of +1, 0 or −1 turns on that, and isn't settled. That leaves the list of stable charges, the formation energy in mid-gap and the levels (+1/0), (0/−1) and (−1/−2) unsettled.", "These further numbers aren't settled. At a charge of −2 the search for a trapped hole found one that is bound by 1.98 eV, but only 19% of it lies on its leading atom. The distortion that traps the hole costs 0.30 eV, so that its light would peak at 0.03 eV.", "With the Fermi level at the conduction-band bottom, Cu on Ta's site and a distant vacancy of Cu together seem to cost less, so there this vacancy may turn into such a pair.", "These numbers aren't settled, and are only for information. The charges that came out stable are +1, 0, −1, −2 and −3.", "The size correction reaches 6.5 eV, so the energy at a charge of −3, −4 and −5 is less sure. Each charge's spin was chosen at a k-point that splits degenerate levels, and in PBEsol unless another came close there, so a higher one may be the true one. Only the nearest neighbours are listed, so longer bonds may be left out.", "Separate calculations, on this crystal or similar ones, suggest that, at a charge of −1 or −2, the vacancy may have a lower structure than this search found, in which an atom of another element has left its own site for the empty one. So the values that this is estimated to change most aren't given, and others may be off by some tenths of an eV. The other values and notes are for the structures that were found, which may persist behind a barrier that wasn't calculated."], "on_the_method": {"known_error": "This sort of defect wasn't checked systematically, but donors' levels deeper than 0.1 eV were 0.4 eV from measured ones on average, and anion vacancies' 0.6 eV; formation energies were 0.5 eV off for Schottky and Frenkel pairs, nearly all in halides, and a like calculation of neutral oxygen vacancies was 0.8 eV off."}}, "run_times": {"this_property": ["Our DFT code, r²SCAN single point, 2 runs (8 atoms): 6 s (48 k-points) and 15 s (192 k-points) on 4 vCPUs (AMD EPYC).", "Our DFT code, r²SCAN single point with band energies, 2 runs (8 atoms, 48 k-points): 6 s (bands at 13 k-points) and 16 s (bands at 41 k-points) on 4 vCPUs (AMD EPYC).", "Our DFT code, HSE06 single point with band energies (8 atoms, 54 k-points, bands at 8 k-points): 92 s on 16 vCPUs (Intel Xeon).", "Our DFT code, r²SCAN single point with band energies (8 atoms, 5×5×5 k-mesh, bands at 4 k-points): 7 s on 4 vCPUs (AMD EPYC).", "Our DFT code, r²SCAN DFPT Γ-point phonons, permittivity and Born charges with their ground state (8 atoms, 5×5×5 k-mesh, further k-points of its own for the field's response): 52 s on 16 vCPUs (Intel Xeon).", "pydefect, finite-size charge corrections, 58 runs: 2 to 4 s each on 4 vCPUs, summing to 3.2 min.", "Its runs, timed or not, include those on the perfect crystal, and any on an element, but not those behind its hull of competing phases."]}}